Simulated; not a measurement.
{"formula": "HoRh4B4", "space_group": "P4_2/nmc", "property": "relaxed structure and formation energy", "method": {"name": "r²SCAN", "program": "our DFT code", "known_error": "On compounds of trivalent lanthanides with 4f in the core in our tests, it missed measured volumes by 1.5% and five formation enthalpies by 0.1 eV per atom on average. Its competing phases and elements may have used one too. Put on one zero, their energies agreed within 0.13 meV per atom in nine of ten, but about one magnetic run in fifty ended in another state."}, "notes": ["A learned potential took the relaxation's first steps, and DFT finished it. No distortion of lower symmetry was looked for, except any that an order of spins or orbitals brings, so the crystal may be unstable against one.", "The hull is built from a list of measured and predicted phases of these elements, in the same method. Most of those were relaxed by a learned potential and then loosely by DFT, which in a few left the potential's cell as it was.", "The states at the Fermi level are averaged over about 0.1 eV.", "Ho is calculated as trivalent, with its 4f electrons held in the core, so their moment and levels are left out. Its PAW file is pslibrary's, regenerated with an added f projector that was set by agreement with VASP.", "Holding 4f in the core leaves false steps in formation energy from one lanthanide to the next. The energy above the hull mostly cancels these steps. A frozen 4f shell overstates the lanthanides' contraction."], "values": {"formation_energy_eV_per_atom": -0.649, "energy_above_hull_meV_per_atom": 16, "band_gap_eV": 0.0, "states_at_fermi_level_per_eV_per_atom": 0.46, "unenhanced_sommerfeld_coefficient_mJ_per_K2_per_mol_of_atoms": 1.09, "density_g_per_cm3": 9.91, "volume_Å3_per_atom": 11.54, "magnetic_order_without_4f_moments": "none", "dimensions_of_bonding": 3, "is_polar": false, "nearest_neighbours_Å": {"B–B": 1.8, "Rh–B": 2.19, "Ho–Rh": 2.93}, "neighbours": {"Ho": "12 Rh (4 at 2.93 and 8 at 3.16 Å) and 12 B (8 at 3.01 and 4 at 3.13 Å)", "Rh": "5 B (2 at 2.19, 2 at 2.21 and 1 at 2.23 Å), 6 Rh at 2.63 to 3.07 Å and 3 Ho (1 at 2.93 and 2 at 3.16 Å)", "B": "1 B at 1.80 Å, 5 Rh (2 at 2.19, 2 at 2.21 and 1 at 2.23 Å) and 3 Ho (2 at 3.01 and 1 at 3.13 Å)"}, "lowest_mixture_of_other_formulas": [{"formula": "Ho2Rh9B6", "space_group": "P6/mmm", "share_of_atoms": 0.63, "formation_energy_eV_per_atom": -0.708, "structure_is_from": "the Materials Project"}, {"formula": "HoRhB4", "space_group": "Pbam", "share_of_atoms": 0.222, "formation_energy_eV_per_atom": -0.695, "structure_is_from": "the Materials Project"}, {"formula": "RhB", "space_group": "P6_3/mmc", "share_of_atoms": 0.148, "formation_energy_eV_per_atom": -0.435, "structure_is_from": "the Materials Project"}], "energy_above_that_mixture_meV_per_atom": 16}, "structure": {"origin_choice": 2, "cell": {"a": 5.3, "c": 7.398}, "sites": [["Ho", "2a", 0.75, 0.25, 0.75], ["Rh", "8g", 0.25, 0.5015, 0.6041], ["B", "8g", 0.25, 0.0801, 0.8995]], "relaxed_in": "r²SCAN", "before_relaxation": {"source": "a calculated one from the Materials Project", "space_group": "P4_2/nmc", "origin_choice": 2, "cell": {"a": 5.334, "c": 7.443}, "sites": [["Ho", "2a", 0.75, 0.25, 0.75], ["Rh", "8g", 0.25, 0.5011, 0.6054], ["B", "8g", 0.25, 0.0806, 0.9009]]}}, "measured": ["The measured magnetic order is ferromagnetic, at 1.7 K, by neutron diffraction, on a powder (Mook et al., Physical Review B, 1982). The calculation holds the 4f electrons of Ho in the core, and so leaves out their moments.", "The measured ordered moment of its Ho atoms is 8.7 μB, extrapolated to 0 K, by neutron diffraction (quoted by Mook et al., Physical Review B, 1982). The calculation holds the 4f electrons of Ho in the core, and so leaves out their moments.", "The measured Curie temperature is 6.8 K, by neutron diffraction, on a powder (Mook et al., Physical Review B, 1982). The calculation holds the 4f electrons of Ho in the core, and so leaves out their moments.", "The measured direction of the moments is along c, at 1.7 K, by neutron diffraction, on a powder (Mook et al., Physical Review B, 1982). The calculation holds the 4f electrons of Ho in the core, and so leaves out their moments.", "A real order can be non-collinear, or repeat over a longer distance than any of the few arrangements that are calculated."], "notes_on_the_results": {"notes": ["The formation energy is relative to hcp Ho (taken without spin, though weak 5d moments would lower that metal by about 20 meV per atom in r²SCAN with 4f frozen), fcc Rh and α-rhombohedral B.", "Another structure of this formula, one built by analogy in space group I4_1/acd, lies 5 meV per atom above the crystal, which counts as a tie, and has nearly the same volume.", "The relaxed crystal is itself among the listed phases, one from the Materials Project, and the Materials Project or the COD lists a sample in its space group.", "No lower state came from starting with parallel or opposed spins."]}, "run_times": {"relaxation_and_ground_state": ["The learned potential PET-OMat, first guess at the structure, which DFT may not use (18 atoms): 11 s on 4 vCPUs (Intel Xeon).", "Our DFT code, r²SCAN single point, 7 runs (18 atoms): from 11 s (150 k-points, light settings) to 34 s (150 k-points, spin-polarised, light settings) on 4 vCPUs (AMD EPYC), summing to 2.6 min.", "Our DFT code, r²SCAN single point, 4 runs (18 atoms): from 10 s (490 k-points) to 19 s (150 k-points, spin-polarised, light settings) on 16 vCPUs (AMD EPYC), summing to 54 s.", "Our DFT code, r²SCAN relaxation (18 atoms, 245 k-points, 5 steps): 12 s on 16 vCPUs (AMD EPYC).", "Our DFT code, r²SCAN single point with band energies (18 atoms, 216 k-points, bands at 123 k-points): 14 s on 16 vCPUs (AMD EPYC).", "Together these used 33 vCPU-minutes."]}}